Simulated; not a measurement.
{"formula": "Ac6CdGe2S14", "space_group": "P3", "property": "relaxed structure and formation energy", "method": {"name": "r²SCAN+rVV10", "program": "dft", "known_error": "On compounds with a large volume per atom in our tests, it missed measured formation enthalpies by 0.06 eV per atom and volumes by 1.7% on average."}, "notes": ["A learned potential took the relaxation's first steps, and DFT finished it. No distortion of lower symmetry was looked for, except any that an order of spins or orbitals brings, so the crystal may be unstable against one.", "The values with spin–orbit coupling rest on a further run, with no atom moved. All the others leave it out.", "The hull is built from a list of measured and predicted phases of these elements, in the same method. Most of those were relaxed by a learned potential and then loosely by DFT, which in a few left the potential's cell as it was.", "A label such as Ac1 counts that element's sites, in the structure's order.", "Our list of phases has no other structure of this formula, so none was compared.", "Actinium has no stable isotope, so this crystal is radioactive.", "The gap in r²SCAN+rVV10 is typically 20 to 30% too narrow, by our tests."], "values": {"formation_energy_eV_per_atom": -1.925, "energy_above_hull_meV_per_atom": 0, "cohesive_energy_eV_per_atom": 5.21, "band_gap_eV": 2.57, "gap_is_direct": false, "least_direct_gap_eV": 2.62, "density_g_per_cm3": 5.84, "volume_Å3_per_atom": 25.56, "magnetic_order": "none", "formation_energy_with_spin_orbit_eV_per_atom": -1.92, "band_gap_with_spin_orbit_eV": 2.54, "least_direct_gap_with_spin_orbit_eV": 2.61, "dimensions_of_bonding": 3, "is_polar": true, "nearest_neighbours_Å": {"Ge–S": 2.18, "Cd–S": 2.74, "Ac–S": 2.98}, "neighbours": {"Cd": "6 S (3 at 2.74 and 3 at 2.76 Å) [CdS₆ octahedron, angles 84 to 96°]", "Ac1 and Ac2": "8 S at 2.98 to 3.21 Å", "Ge1 and Ge2": "4 S at 2.18 to 2.23 Å [GeS₄ tetrahedron, angles 106 to 113°]", "S1, S2, S4 and S6": "1 Ge at 2.18 to 2.23 Å and 3 Ac at 3.02 to 3.19 Å", "S3 and S5": "1 Cd at 2.74 to 2.76 Å and 4 Ac at 2.98 to 3.21 Å"}, "shortest_distances_of_other_pairs_Å": {"Cd–Ac": 3.68, "Ac–Ge": 3.83}, "lowest_mixture_of_other_formulas": [{"formula": "Ac2GeS5", "space_group": "P2_1/c", "share_of_atoms": 0.696, "formation_energy_eV_per_atom": -1.831, "structure_is_by_analogy": true}, {"formula": "Ac2S3", "space_group": "Pnma", "share_of_atoms": 0.217, "formation_energy_eV_per_atom": -2.557, "structure_is_by_analogy": true}, {"formula": "CdS", "space_group": "P6_3mc", "share_of_atoms": 0.087, "formation_energy_eV_per_atom": -0.786, "structure_is_from": "the Materials Project"}], "energy_above_that_mixture_meV_per_atom": -27}, "structure": {"cell": {"a": 10.712, "c": 5.915}, "sites": [["Cd", "1a", 0, 0, 0.0029], ["Ac", "3d", 0.1216, 0.3574, 0.2514], ["Ac", "3d", 0.3579, 0.2348, 0.7429], ["Ge", "1b", "1/3", "2/3", 0.6703], ["Ge", "1c", "2/3", "1/3", 0.1602], ["S", "1b", "1/3", "2/3", 0.039], ["S", "1c", "2/3", "1/3", 0.53], ["S", "3d", 0.0853, 0.2494, 0.7656], ["S", "3d", 0.1148, 0.5914, 0.5257], ["S", "3d", 0.2488, 0.1658, 0.2472], ["S", "3d", 0.5238, 0.1141, 0.0188]], "relaxed_in": "r²SCAN+rVV10", "before_relaxation": {"source": "a guess, made by putting other elements into another crystal's structure, and relaxing or resizing it with learned potentials", "space_group": "P3", "cell": {"a": 10.776, "c": 5.89}, "sites": [["Cd", "1a", 0, 0, 0], ["Ac", "3d", 0.123, 0.3561, 0.2491], ["Ac", "3d", 0.3563, 0.2317, 0.7393], ["Ge", "1b", "1/3", "2/3", 0.6699], ["Ge", "1c", "2/3", "1/3", 0.1606], ["S", "1b", "1/3", "2/3", 0.0409], ["S", "1c", "2/3", "1/3", 0.5319], ["S", "3d", 0.085, 0.2469, 0.7609], ["S", "3d", 0.1145, 0.59, 0.5272], ["S", "3d", 0.2461, 0.1636, 0.2421], ["S", "3d", 0.5248, 0.1143, 0.0196]]}}, "notes_on_the_results": {"notes": ["Through its 6 S, Cd shares faces with 6 Ac, and corners with 6 Ac. Through its 8 S, each Ac shares faces with 1 Cd and 2 Ac, edges with 4 Ac and 1 Ge, and corners with 1 Cd, 6 Ac and 2 Ge. Through its 4 S, each Ge shares edges with 3 Ac, and corners with 6 Ac.", "The formation energy is relative to hcp Cd, fcc Ac, diamond Ge and orthorhombic S₈.", "The relaxed crystal is itself among the listed phases, one built by analogy with a form of Pr₆CdGe₂S₁₄.", "No moments survive from a start with parallel spins.", "The band gap is indirect, from M to a point near k = (0.32, 0.31, 0). At their nearest, the two edges' k-points lie 0.19 Å⁻¹ apart. The least direct gap lies at M. Here k is in the reciprocal axes of the conventional cell."]}, "run_times": {"relaxation_and_ground_state": ["The learned potential PET-MAD, first guess at the structure, which DFT may not use (23 atoms): 9 s on 4 vCPUs (AMD EPYC).", "r²SCAN+rVV10 single point, 2 runs (23 atoms): 40 s (60 k-points) and 70 s (18 k-points, spin-polarised) on 16 vCPUs (Intel Xeon).", "r²SCAN+rVV10 single point (23 atoms, 16 k-points): 80 s on 4 vCPUs (Intel Xeon).", "r²SCAN+rVV10 relaxation (23 atoms, 18 k-points, 7 steps): 2.7 min on 16 vCPUs (Intel Xeon).", "r²SCAN+rVV10 single point with band energies, 3 runs (23 atoms, 18 k-points): from 57 s (bands at 33 k-points) to 80 s (bands at 37 k-points) on 16 vCPUs (Intel Xeon), summing to 3.4 min.", "r²SCAN+rVV10+SOC single point with band energies (23 atoms, 16 k-points, bands at 10 k-points): 6.7 min on 16 vCPUs (Intel Xeon).", "Together these used 4.0 vCPU-hours."]}}